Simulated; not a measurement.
{"formula": "FeGe(BO3)2", "space_group": "P-1", "property": "electric field gradients and quadrupole couplings", "method": {"name": "r²SCAN+U (U = 2.5 eV on Fe)", "program": "dft", "known_error": "In our tests on 74 crystals, none a known magnet or with a U, 83 quadrupole couplings lay typically 10% from the measured ones, but small ones can be far off, and in four salts with nearly degenerate d orbitals Fe's Mössbauer splittings were mostly 1.6 to 3 times too large."}, "notes": ["The gradients are for atoms at rest. Vzz is the tensor's principal value of largest size. A coupling is the size of eQVzz/h, for the isotope's tabulated quadrupole moment Q (Stone, IAEA, INDC(NDS)-0833, 2021). A site's number counts its element's sites in the structure's order.", "The gradients are those of the magnetic state, whose order, uneven filling of the orbitals or slight distortion can give a site a gradient or an asymmetry that the structure's symmetry forbids. Where it makes a site's atoms differ, the largest is given. An NQR line leaves out the hyperfine field of that order, which would split it.", "The remaining notes are on the crystal's structure and ground state.", "The crystal's structure is within 0.1 Å of space group R-3.", "In our tests on oxides, the gap in r²SCAN with a U missed measured ones by 0.5 eV on average, and was about as often too wide as too narrow.", "r²SCAN+U can choose the wrong magnetic order, or give one to a crystal that really has none.", "With a U, an order of the d orbitals can distort a crystal far more than it really does."], "caution": "The crystal's structure or ground state is in some doubt; see the notes after the results.", "values": {"sites": {"Fe": {"Vzz_1e21_V_per_m2": 19.5, "asymmetry": 0.02}, "Ge": {"Vzz_1e21_V_per_m2": -0.87, "asymmetry": 0.58, "isotope": "73Ge", "quadrupole_coupling_size_MHz": 4.1, "highest_NQR_line_MHz": 0.665}, "B": {"Vzz_1e21_V_per_m2": 2.83, "asymmetry": 0.01, "Vzz_axis": "at 89° to its shortest bond (to O)", "isotope": "11B", "quadrupole_coupling_size_MHz": 2.78, "highest_NQR_line_MHz": 1.39}, "O1": {"Vzz_1e21_V_per_m2": -9.11, "asymmetry": 0.72, "isotope": "17O", "quadrupole_coupling_size_MHz": 5.64, "highest_NQR_line_MHz": 1.56}, "O2": {"Vzz_1e21_V_per_m2": -9.15, "asymmetry": 0.74, "isotope": "17O", "quadrupole_coupling_size_MHz": 5.67, "highest_NQR_line_MHz": 1.56}, "O3": {"Vzz_1e21_V_per_m2": -8.97, "asymmetry": 0.78, "isotope": "17O", "quadrupole_coupling_size_MHz": 5.55, "highest_NQR_line_MHz": 1.52}}}, "structure": {"cell": {"a": 4.593, "b": 4.599, "c": 5.547, "alpha": 90.24, "beta": 114.19, "gamma": 119.76}, "sites": [["Fe", "1a", 0, 0, 0], ["Ge", "1g", 0, 0.5, 0.5], ["B", "2i", 0.48, 0.2399, 0.7214], ["O", "2i", 0.1995, 0.9318, 0.7286], ["O", "2i", 0.2049, 0.7321, 0.273], ["O", "2i", 0.4559, 0.526, 0.727]], "relaxed_in": "r²SCAN+U (U = 2.5 eV on Fe)", "starting_structure": "a calculated one from the Alexandria database"}, "ground_state": {"method": "r²SCAN+U", "program": "dft", "energy_above_hull_meV_per_atom": 0, "magnetic_order": "antiferromagnetic"}, "notes_on_the_results": {"notes": ["By Löwdin's projections, B's p orbital along the axis of Vzz holds 0.50 electrons, and the two across it 0.64 each on average. These counts move charge from anions to cations, so they compare only between sites with like neighbours, and to about 0.03 electron. In our tests an imbalance of under 0.2 electron followed the gradient poorly.", "The remaining notes are on the crystal's structure and ground state.", "The crystal's relaxation began in space group R-3 with 10 atoms in the primitive cell, and didn't keep that symmetry.", "The electrons with a U may settle in several states, and this is the lowest that a search found in this cell."]}, "run_times": {"this_property": ["r²SCAN+U single point with electric field gradients (20 atoms, 224 k-points, spin-polarised): 40 s on 16 vCPUs (AMD EPYC).", "r²SCAN+U single point (20 atoms, 224 k-points, spin-polarised): 67 s on 16 vCPUs (AMD EPYC).", "Together these used 29 vCPU-minutes."]}}